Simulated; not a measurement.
{"formula": "Ag4ZrS4", "space_group": "I-42m", "property": "orbital make-up of the electronic states", "method": {"name": "r²SCAN, with Löwdin's projections of the states", "program": "our DFT code", "known_error": "In our tests on 61 crystals, our DFT code and VASP agreed within 0.05 eV on a centre and 1 point on a share nine times in ten, but another choice of orbitals often changes a share by 10 to 60% of itself, and typically moves a centre by 0.1 eV, or by 0.3 for an early metal's d and 0.7 for a metal's p."}, "notes": ["Our DFT code projects the states on free atoms' orbitals, made orthogonal by Löwdin's method, and our own script averages over energy, so counts and shares are approximate.", "A shell's centre is the mean energy of the middle 80% of its filled states, over all its element's atoms, and its marks are the means around their 10% and 90% points. Its count includes its share of the bonds, so a formally empty shell has one too.", "Energies are from the valence-band top, and states are counted down to −12 eV, or −17 for Zr 4d and S 3p. A shell may have gaps between its marks, so its centre is a mean and needn't be a level. Weight in a distant band can pull a mark far out, and the centre too.", "The shares of the highest filled and the lowest empty state are means over any states that are degenerate with them. Those within 0.3 eV can differ, since a flatter band nearby can outweigh that state.", "The remaining notes are on the crystal's structure and ground state.", "r²SCAN puts Cu's and Ag's filled d levels too high, so such a compound's gap is typically 0.6 to 1.1 eV too narrow, and can close."], "caution": "Some of these results are doubtful; see the notes after them.", "structure": {"cell": {"a": 6.127, "c": 11.105}, "sites": [["Ag", "4c", 0, 0.5, 0], ["Ag", "4e", 0, 0, 0.2829], ["Zr", "2a", 0, 0, 0], ["S", "8i", 0.2294, 0.2294, 0.1262]], "relaxed_in": "r²SCAN", "starting_structure": "a calculated one from the Alexandria database"}, "values": {"filled_shells": {"Ag 4d": {"electrons_per_atom": 9.8, "centre_eV": -3.27, "lower_mark_eV": -4.6, "upper_mark_eV": -1.5}, "Zr 4d": {"electrons_per_atom": 2.9, "centre_eV": null, "lower_mark_eV": null, "upper_mark_eV": -1.0}, "S 3p": {"electrons_per_atom": 4.8, "centre_eV": -2.89, "lower_mark_eV": -4.8, "upper_mark_eV": -0.5}}, "shares_within_0.3_eV_of_the_valence_band_top_percent": {"S 3p": 66, "Ag 4d": 30, "Zr 4d": 1, "the rest": 3}, "shares_within_0.3_eV_of_the_conduction_band_bottom_percent": {"Zr 4d": 8, "Ag 4d": 1, "S 3p": 1, "the rest": 90}, "shares_of_the_highest_filled_state_percent": {"S 3p": 68, "Ag 4d": 30, "the rest": 2}, "shares_of_the_lowest_empty_state_percent": {"Ag 4d": 1, "the rest": 98}}, "ground_state": {"method": "r²SCAN", "program": "our DFT code", "energy_above_hull_meV_per_atom": 51, "magnetic_order": "none"}, "notes_on_the_results": {"notes": ["Part of Zr 4d lies far down, among the s bands, which pull its lower mark down to −8.7 eV, and can pull its centre too, which comes out at −3.01 eV, so neither is given as a value.", "The rest of the states lies in shells that aren't named, such as most elements' outer s, or in no orbital, as between the atoms. At the conduction-band bottom it is so large that the named shells are a poor description. Most metals' empty p shells aren't projected on, so their neighbours' counts and shares take in part of that weight."]}, "run_times": {"this_property": ["Our DFT code, r²SCAN single point with density of states (9 atoms, 5×5×5 k-mesh, 11×11×11 k-mesh for the density of states): 24 s on 16 vCPUs (AMD EPYC)."]}}